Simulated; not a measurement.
{"formula": "La2MgAl2", "space_group": "Cmmm", "property": "plasma frequency and Fermi velocity", "method": {"name": "r²SCAN", "program": "The DFT code and BoltzTraP2 26.3.1", "known_error": "In our tests on 28 metals, its plasma frequencies missed the measured ones by 13% in the median and were mostly too high, most of all in the magnets Fe and FeSn, at 1.7 and 2.6 times the measured."}, "notes": ["BoltzTraP2 interpolated the bands from 618 irreducible k-points. The sums over the Fermi surface are at 300 K, without spin–orbit coupling. The plasma frequency is Drude's, unscreened. All electrons are taken to have one mean free path λ, which isn't calculated. Correlations that make electrons heavier are left out.", "These are the figures of the magnetic order that is given, and can change much with that order."], "caution": "The crystal's structure or ground state is in some doubt; see the notes after the results.", "structure": {"cell": {"a": 4.568, "b": 15.619, "c": 3.897}, "sites": [["La", "4i", 0, 0.1243, 0], ["Mg", "2c", 0.5, 0, 0.5], ["Al", "4j", 0, 0.2951, 0.5]], "relaxed_in": "r²SCAN", "starting_structure": "a calculated one from the Alexandria database"}, "values": {"plasma_frequency_eV": 3.02, "rms_fermi_velocity_1e5_m_per_s": 2.95, "resistivity_times_mean_free_path_1e-16_ohm_m2": 17.5, "lowest_plasma_frequency_eV": 2.65, "highest_plasma_frequency_eV": 3.46, "resistivity_times_mean_free_path_along_best_axis_1e-16_ohm_m2": 13.4, "resistivity_times_mean_free_path_along_worst_axis_1e-16_ohm_m2": 21.7, "spin_polarisation_of_current_percent": -8}, "ground_state": {"method": "r²SCAN", "program": "dft", "energy_above_hull_meV_per_atom": 64, "magnetic_order": "ferromagnetic", "kind_of_order_is_decided_in_this_method": false}, "notes_on_the_results": {"notes": ["The plasma frequency is 3.46 eV along c, 2.88 along a and 2.65 along b, with a root mean square of 3.02.", "The resistivity times λ is 13.4 × 10⁻¹⁶ Ω m² along c, 19.9 along a and 21.7 along b, with a harmonic mean of 17.5.", "The mean plasma frequency is 2.04 eV for the majority spin and 2.22 eV for the minority spin, which add in squares. In these sums the two spins have 0.43 and 0.68 states per eV and atom, with root-mean-square velocities of 3.21 and 2.77 × 10⁵ m/s. With one relaxation time, the current's spin polarisation is 8%, in favour of the minority spin.", "The remaining notes are on the crystal's structure and ground state.", "The magnetic order is undecided, since the lowest states are too close to rank with confidence. DFT often gives a metal weak moments that the real one lacks, so this one's may not be real."]}, "run_times": {"this_property": ["r²SCAN single point with band energies, 5 runs (5 atoms, 640 k-points, spin-polarised): from 12 s to 29 s (both of those: bands at 320 k-points) on 16 vCPUs (AMD EPYC), summing to 96 s.", "BoltzTraP2, band interpolation and Boltzmann transport, 3 runs (5 atoms, 10 bands): from 4 s (264 irreducible k-points) to 7 s (618 irreducible k-points) on 4 vCPUs (AMD EPYC), summing to 16 s.", "Together these used 27 vCPU-minutes."]}}